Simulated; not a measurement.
{"formula": "Cd4Al6MoO16", "space_group": "I-43m", "property": "orbital make-up of the electronic states", "method": {"name": "r²SCAN, with Löwdin's projections of the states", "program": "our DFT code", "known_error": "In our tests on 61 crystals, our DFT code and VASP agreed within 0.05 eV on a centre and 1 point on a share nine times in ten, but another choice of orbitals often changes a share by 10 to 60% of itself, and typically moves a centre by 0.1 eV, or by 0.3 for an early metal's d and 0.7 for a metal's p."}, "notes": ["Our DFT code projects the states on free atoms' orbitals, made orthogonal by Löwdin's method, and our own script averages over energy, so counts and shares are approximate.", "A shell's centre is the mean energy of the middle 80% of its filled states, over all its element's atoms, and its marks are the means around their 10% and 90% points. Its count includes its share of the bonds, so a formally empty shell has one too.", "What a shell has below the lowest energy that is counted, as in the 2s bands of N, O and F, is left out, so its count can be short.", "In our tests against measurement (in arXiv:1505.05245 and arXiv:2007.11150), r²SCAN put the d states of Zn and Cd 1.6 to 3.2 eV too high.", "Energies are from the valence-band top, and states are counted down to −12 eV, or −17 for Cd 4d. A shell may have gaps between its marks, so its centre is a mean and needn't be a level. Weight in a distant band can pull a mark far out, and the centre too.", "The shares of the highest filled and the lowest empty state are means over any states that are degenerate with them. Those within 0.3 eV can differ, since a flatter band nearby can outweigh that state.", "The remaining notes are on the crystal's structure and ground state.", "In a wide-gap oxide of Ti, V, Nb, Ta, Mo or W, the gap in r²SCAN is typically 0 to 15% below the measured edge of absorption, by our tests."], "caution": "Some of these results are doubtful; see the notes after them.", "values": {"filled_shells": {"Cd 4d": {"electrons_per_atom": 9.9, "centre_eV": -5.92, "lower_mark_eV": -6.2, "upper_mark_eV": -4.0}, "Al 3p": {"electrons_per_atom": 0.7, "centre_eV": -2.77, "lower_mark_eV": -4.8, "upper_mark_eV": -0.9}, "Mo 4d": {"electrons_per_atom": 3.4, "centre_eV": -3.08, "lower_mark_eV": -4.3, "upper_mark_eV": -2.2}, "O 2p": {"electrons_per_atom": 5.2, "centre_eV": -1.73, "lower_mark_eV": -4.4, "upper_mark_eV": -0.2}}, "shares_within_0.3_eV_of_the_valence_band_top_percent": {"O 2p": 95, "Cd 4d": 2, "Al 3p": 1, "the rest": 2}, "shares_within_0.3_eV_of_the_conduction_band_bottom_percent": {"O 2p": 7, "Al 3p": 1, "the rest": 91}, "shares_of_the_highest_filled_state_percent": {"O 2p": 97, "Cd 4d": 2, "the rest": 1}, "shares_of_the_lowest_empty_state_percent": {"O 2p": 5, "the rest": 95}}, "structure": {"cell": {"a": 9.209}, "sites": [["Cd", "8c", 0.2504, 0.2504, 0.2504], ["Al", "12d", 0.25, 0.5, 0], ["Mo", "2a", 0, 0, 0], ["O", "8c", 0.1105, 0.1105, 0.1105], ["O", "24g", 0.1444, 0.1444, 0.5658]], "relaxed_in": "r²SCAN", "starting_structure": "a calculated one from the Materials Cloud three-dimensional crystals database, as copied in the data set Massive Atomic Diversity"}, "ground_state": {"method": "r²SCAN", "program": "our DFT code", "energy_above_hull_meV_per_atom": 39, "magnetic_order": "none"}, "notes_on_the_results": {"notes": ["The rest of the states lies in shells that aren't named, such as most elements' outer s, or in no orbital, as between the atoms. At the conduction-band bottom it is so large that the named shells are a poor description. Most metals' empty p shells aren't projected on, so their neighbours' counts and shares take in part of that weight."]}, "run_times": {"this_property": ["Our DFT code, r²SCAN single point with density of states (27 atoms, 4×4×4 k-mesh, 9×9×9 k-mesh for the density of states): 24 s on 16 vCPUs (AMD EPYC)."]}}